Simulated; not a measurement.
{"formula": "Yb2MnS4", "space_group": "Fd-3m", "property": "a calculation that gave no result", "of": {"calculation": "small strains"}, "method": {"name": "small strains, for the crystal as relaxed in r²SCAN", "program": "The DFT code for the ground state"}, "notes": ["The remaining notes are on the crystal's structure and ground state.", "r²SCAN binds trivalent Yb too weakly, by about 0.6 eV for each Yb atom beyond its usual error, and divalent YbCl₂ by 0.4, in our tests against measurement. It also puts Yb's filled 4f levels too high, which narrows the gap of a compound of divalent Yb or closes it.", "r²SCAN can give a metal moments that are too large, or that the real one lacks, and can choose the wrong order."], "caution": "The crystal's structure or ground state is in some doubt; see the notes after the results.", "structure": {"origin_choice": 2, "cell": {"a": 10.935}, "sites": [["Yb", "16c", 0, 0, 0], ["Mn", "8b", 0.375, 0.375, 0.375], ["S", "32e", 0.2469, 0.2469, 0.2469]], "relaxed_in": "r²SCAN", "starting_structure": "a calculated one from the Materials Project"}, "ground_state": {"method": "r²SCAN", "program": "dft", "energy_above_hull_meV_per_atom": 54, "magnetic_order": "ferrimagnetic"}, "notes_on_the_results": {"notes": ["A strained cell's electrons did not reach self-consistency.", "The remaining notes are on the crystal's structure and ground state.", "In its magnetic order, a distortion strains the crystal by up to 0.3%, which is averaged out in the structure that is given.", "With an open 4f shell on Yb, the crystal may really have a gap: in our tests r²SCAN left none in NaYbS₂, to which HSE06 gave 2.2 eV."]}, "run_times": {"this_calculation": ["r²SCAN relaxation in a fixed cell for the elastic constants, with its SCF unconverged, 7 runs (14 atoms, 9×9×9 k-mesh, spin-polarised): 8.4 to 20 min each on 16 vCPUs (AMD EPYC), summing to 99 min."]}}